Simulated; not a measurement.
{"formula": "VOF2", "space_group": "Cc", "property": "electric field gradients and quadrupole couplings", "method": {"name": "r²SCAN+U (U = 1 eV on V)", "program": "dft", "known_error": "In our tests on 74 crystals, none a known magnet or with a U, 83 quadrupole couplings lay typically 10% from the measured ones, but small ones can be far off, and in four salts with nearly degenerate d orbitals Fe's Mössbauer splittings were mostly 1.6 to 3 times too large."}, "notes": ["The gradients are for atoms at rest. Vzz is the tensor's principal value of largest size. A coupling is the size of eQVzz/h, for the isotope's tabulated quadrupole moment Q (Stone, IAEA, INDC(NDS)-0833, 2021). A site's number counts its element's sites in the structure's order.", "The gradients are those of the magnetic state, whose order, uneven filling of the orbitals or slight distortion can give a site a gradient or an asymmetry that the structure's symmetry forbids. Where it makes a site's atoms differ, the largest is given. An NQR line leaves out the hyperfine field of that order, which would split it.", "The remaining notes are on the crystal's structure and ground state.", "In our tests on five chlorides and bromides, the gap in r²SCAN with a U was up to 1.5 eV too narrow. We have tested no fluoride, whose gap may be several eV too narrow.", "r²SCAN+U can choose the wrong magnetic order, or give one to a crystal that really has none.", "A U can give moments to a compound with one d electron that really has none, as it does the metal SrVO₃, and VO₂, whose ions really pair."], "caution": "The crystal's structure or ground state is in some doubt; see the notes after the results.", "structure": {"cell": {"a": 8.857, "b": 5.093, "c": 13.178, "beta": 90.46}, "sites": [["V", "4a", 0, 0.0117, 0], ["V", "4a", 0.1656, 0.4723, 0.1649], ["V", "4a", 0.3226, 0.0318, 0.8339], ["O", "4a", 0.1082, 0.2008, 0.0706], ["O", "4a", 0.2728, 0.2981, 0.2377], ["O", "4a", 0.3578, 0.2769, 0.9088], ["F", "4a", 0.0206, 0.301, 0.5765], ["F", "4a", 0.1541, 0.1151, 0.4084], ["F", "4a", 0.1819, 0.199, 0.7412], ["F", "4a", 0.3145, 0.4002, 0.5702], ["F", "4a", 0.4539, 0.2227, 0.3982], ["F", "4a", 0.4773, 0.0978, 0.7353]], "relaxed_in": "r²SCAN+U (U = 1 eV on V)", "starting_structure": "a calculated one from the Materials Project"}, "values": {"sites": {"V1": {"Vzz_1e21_V_per_m2": 2.18, "asymmetry": 0.64, "Vzz_axis": "towards a neighbouring O", "isotope": "51V", "quadrupole_coupling_size_MHz": 2.74, "highest_NQR_line_MHz": 0.562}, "V2": {"Vzz_1e21_V_per_m2": -1.97, "asymmetry": 0.25, "Vzz_axis": "at 85° to its shortest bond (to O)", "isotope": "51V", "quadrupole_coupling_size_MHz": 2.48, "highest_NQR_line_MHz": 0.527}, "V3": {"Vzz_1e21_V_per_m2": 2.01, "asymmetry": 0.25, "Vzz_axis": "towards a neighbouring O", "isotope": "51V", "quadrupole_coupling_size_MHz": 2.53, "highest_NQR_line_MHz": 0.539}, "O1": {"Vzz_1e21_V_per_m2": -1.34, "asymmetry": 0.71, "isotope": "17O", "quadrupole_coupling_size_MHz": 0.832, "highest_NQR_line_MHz": 0.231}, "O2": {"Vzz_1e21_V_per_m2": -1.08, "asymmetry": 0.26, "isotope": "17O", "quadrupole_coupling_size_MHz": 0.669, "highest_NQR_line_MHz": 0.198}, "O3": {"Vzz_1e21_V_per_m2": -0.63, "asymmetry": 0.64, "isotope": "17O", "quadrupole_coupling_size_MHz": 0.387, "highest_NQR_line_MHz": 0.109}, "F1": {"Vzz_1e21_V_per_m2": 10.5, "asymmetry": 0.23}, "F2": {"Vzz_1e21_V_per_m2": 11.2, "asymmetry": 0.38}, "F3": {"Vzz_1e21_V_per_m2": 11.1, "asymmetry": 0.32}, "F4": {"Vzz_1e21_V_per_m2": 11.8, "asymmetry": 0.22}, "F5": {"Vzz_1e21_V_per_m2": 12.2, "asymmetry": 0.04}, "F6": {"Vzz_1e21_V_per_m2": 12.6, "asymmetry": 0.06}}}, "ground_state": {"method": "r²SCAN+U", "program": "dft", "energy_above_hull_meV_per_atom": 19, "magnetic_order": "ferrimagnetic"}, "notes_on_the_results": {"notes": ["By Löwdin's projections, V1's d orbitals hold 3.07 electrons, and dxy + dx²−y² − (dxz + dyz)/2 − dz² is +0.34, with z along the axis of Vzz; V2's d orbitals hold 3.11 electrons, and dxy + dx²−y² − (dxz + dyz)/2 − dz² is −0.18, with z along the axis of Vzz; V3's d orbitals hold 3.08 electrons, and dxy + dx²−y² − (dxz + dyz)/2 − dz² is +0.30, with z along the axis of Vzz. These counts move charge from anions to cations, so they compare only between sites with like neighbours, and to about 0.03 electron. A positive imbalance makes Vzz more positive, but uneven p orbitals, which aren't counted, often outweigh it.", "The remaining notes are on the crystal's structure and ground state.", "The crystal lies 19 meV per atom above another structure of this formula, one from our own calculations in space group Cc too but with its atoms arranged differently.", "The electrons with a U may settle in several states, and this is the lowest that a search found in this cell."]}, "run_times": {"this_property": ["r²SCAN+U single point with electric field gradients (24 atoms, 120 k-points, spin-polarised): 51 s on 16 vCPUs (AMD EPYC).", "r²SCAN+U single point (24 atoms, 120 k-points, spin-polarised): 58 s on 16 vCPUs (AMD EPYC).", "Together these used 29 vCPU-minutes."]}}